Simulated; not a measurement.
{"formula": "NiVF6", "space_group": "P-1", "property": "electric field gradients and quadrupole couplings", "method": {"name": "r²SCAN+U (U = 2.4 eV on Ni and 1 eV on V)", "program": "our DFT code", "known_error": "In our tests on 74 crystals, none a known magnet or with a U, 83 quadrupole couplings lay typically 10% from the measured ones, but small ones can be far off, and in four salts with nearly degenerate d orbitals Fe's Mössbauer splittings were mostly 1.6 to 3 times too large."}, "notes": ["The gradients are for atoms at rest. Vzz is the tensor's principal value of largest size. A coupling is the size of eQVzz/h, for the isotope's tabulated quadrupole moment Q (Stone, IAEA, INDC(NDS)-0833, 2021). A site's number counts its element's sites in the structure's order.", "The gradient at Ni is less sure than the known error says. In our repeats of gradients over 0.3 × 10²¹ V/m² that passed our other checks, our DFT code's and VASP's sizes differed by over a quarter at 17 of 48 sites of Ni and 12 of 44 of Ir, against 4% of all others.", "The gradients are those of the magnetic state, whose order, uneven filling of the orbitals or slight distortion can give a site a gradient or an asymmetry that the structure's symmetry forbids. Where it makes a site's atoms differ, the largest is given. An NQR line leaves out the hyperfine field of that order, which would split it.", "The remaining notes are on the crystal's structure and ground state.", "The crystal's structure is within 0.1 Å of space group R-3.", "In our tests on five chlorides and bromides, the gap in r²SCAN with a U was up to 1.5 eV too narrow. We have tested no fluoride, whose gap may be several eV too narrow.", "r²SCAN+U can choose the wrong magnetic order, or give one to a crystal that really has none.", "With a U, an order of the d orbitals can distort a crystal far more than it really does."], "caution": "The crystal's structure or ground state is in some doubt; see the notes after the results.", "structure": {"cell": {"a": 4.961, "b": 4.977, "c": 5.298, "alpha": 89.74, "beta": 62.12, "gamma": 60.35}, "sites": [["Ni", "1a", 0, 0, 0], ["V", "1g", 0, 0.5, 0.5], ["F", "2i", 0.1201, 0.141, 0.2649], ["F", "2i", 0.1266, 0.2608, 0.7432], ["F", "2i", 0.4791, 0.3783, 0.2542]], "relaxed_in": "r²SCAN+U (U = 2.4 eV on Ni and 1 eV on V)", "starting_structure": "a calculated one, made by putting other elements into a structure from the Materials Project or the Crystallography Open Database and relaxing it with the learned potential PET-OMat"}, "values": {"sites": {"Ni": {"Vzz_1e21_V_per_m2": -1.72, "asymmetry": 0.37, "isotope": "61Ni", "quadrupole_coupling_size_MHz": 6.73, "highest_NQR_line_MHz": 3.44}, "V": {"Vzz_1e21_V_per_m2": 11.0, "asymmetry": 0.08, "Vzz_axis": "at 40° to its shortest bond (to F)", "isotope": "51V", "quadrupole_coupling_size_MHz": 13.9, "highest_NQR_line_MHz": 2.97}, "F1": {"Vzz_1e21_V_per_m2": 10.4, "asymmetry": 0.19}, "F2": {"Vzz_1e21_V_per_m2": 10.8, "asymmetry": 0.14}, "F3": {"Vzz_1e21_V_per_m2": 10.7, "asymmetry": 0.37}}}, "ground_state": {"method": "r²SCAN+U", "program": "our DFT code", "energy_above_hull_meV_per_atom": 0, "magnetic_order": "antiferromagnetic"}, "notes_on_the_results": {"notes": ["By Löwdin's projections, V's d orbitals hold 2.89 electrons, and dxy + dx²−y² − (dxz + dyz)/2 − dz² is +0.67, with z along the axis of Vzz. These counts move charge from anions to cations, so they compare only between sites with like neighbours, and to about 0.03 electron. A positive imbalance makes Vzz more positive, but uneven p orbitals, which aren't counted, often outweigh it.", "The remaining notes are on the crystal's structure and ground state.", "The crystal's relaxation began in space group R-3 with 8 atoms in the primitive cell, and didn't keep that symmetry.", "The electrons with a U may settle in several states, and this is the lowest that a search found in this cell."]}, "run_times": {"this_property": ["Our DFT code, r²SCAN+U single point with electric field gradients (16 atoms, 256 k-points, spin-polarised): 52 s on 16 vCPUs (AMD EPYC).", "Our DFT code, r²SCAN+U single point (16 atoms, 256 k-points, spin-polarised): 72 s on 16 vCPUs (AMD EPYC).", "Together these used 33 vCPU-minutes."]}}